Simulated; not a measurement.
{"material": "amorphous Hf₁O₁.₇₁N₀.₁₉ on Si", "family": "amorphous insulators on silicon, germanium and other cubic channels", "design": {"channel": "Si", "host": "Hf", "guest": null, "share": 0.5, "nitrogen": 0.1}, "what": "one periodic stack of amorphous Hf₁O₁.₇₁N₀.₁₉ and Si(001), with two interfaces", "formula": "Hf38N8O80Si88", "method": "A stack is periodic, with two abrupt interfaces on Si(001), and has no native oxide, interlayer, hydrogen or fixed charge. The insulator has just enough extra anions to take the electrons of the faces' cut bonds. The insulator was melted and quenched between the faces by the learned potential PET-MAD, with every mass set to 25 u, under restraints that keep the channel whole, its back bonds free of anions, the anions apart and the film unpolarised. Then r²SCAN relaxed it for up to about eight steps at one k-point, with the channel's inner planes held, and lined up the two sides by the potentials at their atoms. The insulator's edges are medians over 6 cells of the glass alone, which PET-MAD quenched and r²SCAN relaxed. They are from PBE0 with 1/ε∞ of exact exchange, in one snapshot of PET-MAD's zero-point and 300 K vibrations. The channel's edges are HSE06's at r²SCAN's lattice, with the valence edge raised as spin–orbit coupling raises r²SCAN's. The code is our DFT code, but for the channel's lattice and spin–orbit shift and the glass's ε∞, which are VASP's.", "check_against_measurements": {"summary": "This method failed its check, against internal photoemission from one group on 12 channels and photoemission from seven groups on silicon. Between channels, a change in the insulator's conduction edge over the channel's valence edge was 0.68 eV off (root mean square), where 0.5 was allowed and predicting no change gives 0.70. A change of insulator was 0.69 eV off for electrons, against 0.64, and 0.87 for holes, against 0.92. Without silica, both were about twice as far off as predicting no change. Against internal photoemission, the conduction edges of insulators other than silica lay 0.5 eV too low on silicon, on average, and 0.5 eV too high on germanium. Barriers for holes were 0.7 eV too high on average, and Al₂O₃'s and HfO₂'s on silicon 0.9 to 2.3 eV too high. Nine of the alloy channels weren't compared, SiGe among them. The channel's gap, which the barrier for electrons subtracts, is unchecked, as are the density, the permittivity and the bonds.", "properties": {}}, "caveats": ["The potential feels no long-range field, and it sets where the ions near the interface end up, and so the interface's dipole. Melting eight pairs again in r²SCAN moved their mean barriers by up to 0.7 eV, and the standard errors leave that out.", "A stack has a gap if r²SCAN gives it over 0.3 eV at its one k-point. The others are averaged in, and the mean is unsound if they are the majority.", "By our own rule, a cell is partly crystallised if its cations' strongest Bragg peak is over half a perfect crystal's. Glassy ones have 0.15 to 0.4 of it, and some lie between.", "The hybrid's gaps of these glasses can miss those of real films by about 2 eV either way. Silica's is 9.9 eV against a measured 8.9 (Afanas'ev and Stesmans, 2000)."], "against_photoemission": "This very pair wasn't compared. In the check's HfO₂ on Si, the insulator's conduction edge over the channel's valence edge is 0.65 eV below the median of 3 series of measurements (whose values span 0.1 eV), and the barrier for holes is 1.12 eV above the median of 6 series of measurements (whose values span 0.6 eV). Nitrogen moves the valence edge, and this design may miss by another amount.", "this_stack": {"electron_barrier_ev": 1.334, "hole_barrier_ev": 2.847, "r2scan_gap_at_one_k_point_ev": 1.271}, "mean_of_all_stacks": {"electron_barrier_ev": 1.387, "hole_barrier_ev": 2.792, "percent_with_a_gap": 100.0}, "partly_crystallised": false, "strongest_bragg_peak_of_the_cations": 0.22, "mean_atom_of_the_channel_faces": {"bonds_to_insulator_anions": 2.0, "bonds_to_insulator_cations": 0.062, "bonds_along_the_face": 0.0, "share_with_under_four_bonds": 0.0}, "largest_force_left_ev_angstrom": 0.297, "quench_ps": 13.8, "structure_from_learned_potential": {"lattice_angstrom": [[10.88, 0.0, 0.0], [0.0, 10.88, 0.0], [0.0, 0.0, 29.948]], "sites_fractional": [["Si", 0.9374, 0.9432, 0.459], ["Si", 0.2364, 0.2466, 0.4556], ["Si", 0.007, 0.5329, 0.4546], ["Si", 0.2224, 0.7336, 0.457], ["Si", 0.5074, 0.0394, 0.4534], ["Si", 0.7326, 0.224, 0.4537], ["Si", 0.5261, 0.5449, 0.456], ["Si", 0.7328, 0.7492, 0.4493], ["Si", 0.1235, 0.387, 0.4115], ["Si", 0.3649, 0.1334, 0.4063], ["Si", 0.1086, 0.8714, 0.4126], ["Si", 0.3736, 0.6353, 0.4104], ["Si", 0.6254, 0.382, 0.4136], ["Si", 0.8678, 0.1099, 0.4091], ["Si", 0.611, 0.8848, 0.4089], ["Si", 0.8683, 0.6299, 0.406], ["Si", 0.9995, 0.2482, 0.3666], ["Si", 0.2422, 0.9956, 0.3652], ["Si", 0.9989, 0.7496, 0.3622], ["Si", 0.2519, 0.5037, 0.3644], ["Si", 0.5002, 0.2571, 0.3645], ["Si", 0.7446, 0.9961, 0.362], ["Si", 0.4959, 0.7541, 0.3631], ["Si", 0.7485, 0.4963, 0.3635], ["Si", 0.125, 0.125, 0.3179], ["Si", 0.375, 0.375, 0.3179], ["Si", 0.125, 0.625, 0.3179], ["Si", 0.375, 0.875, 0.3179], ["Si", 0.625, 0.125, 0.3179], ["Si", 0.875, 0.375, 0.3179], ["Si", 0.625, 0.625, 0.3179], ["Si", 0.875, 0.875, 0.3179], ["Si", 0.0, 0.0, 0.2725], ["Si", 0.25, 0.25, 0.2725], ["Si", 0.0, 0.5, 0.2725], ["Si", 0.25, 0.75, 0.2725], ["Si", 0.5, 0.0, 0.2725], ["Si", 0.75, 0.25, 0.2725], ["Si", 0.5, 0.5, 0.2725], ["Si", 0.75, 0.75, 0.2725], ["Si", 0.125, 0.375, 0.227], ["Si", 0.375, 0.125, 0.227], ["Si", 0.125, 0.875, 0.227], ["Si", 0.375, 0.625, 0.227], ["Si", 0.625, 0.375, 0.227], ["Si", 0.875, 0.125, 0.227], ["Si", 0.625, 0.875, 0.227], ["Si", 0.875, 0.625, 0.227], ["Si", 0.0, 0.25, 0.1816], ["Si", 0.25, 0.0, 0.1816], ["Si", 0.0, 0.75, 0.1816], ["Si", 0.25, 0.5, 0.1816], ["Si", 0.5, 0.25, 0.1816], ["Si", 0.75, 0.0, 0.1816], ["Si", 0.5, 0.75, 0.1816], ["Si", 0.75, 0.5, 0.1816], ["Si", 0.125, 0.125, 0.1362], ["Si", 0.375, 0.375, 0.1362], ["Si", 0.125, 0.625, 0.1362], ["Si", 0.375, 0.875, 0.1362], ["Si", 0.625, 0.125, 0.1362], ["Si", 0.875, 0.375, 0.1362], ["Si", 0.625, 0.625, 0.1362], ["Si", 0.875, 0.875, 0.1362], ["Si", 0.0024, 0.0009, 0.0889], ["Si", 0.2494, 0.2515, 0.0891], ["Si", 0.0025, 0.4995, 0.089], ["Si", 0.2498, 0.7508, 0.0886], ["Si", 0.4982, 0.0028, 0.0895], ["Si", 0.7499, 0.2498, 0.0878], ["Si", 0.5055, 0.4929, 0.0919], ["Si", 0.754, 0.7473, 0.0922], ["Si", 0.1278, 0.3781, 0.0414], ["Si", 0.3731, 0.1272, 0.0419], ["Si", 0.1297, 0.8801, 0.0405], ["Si", 0.3826, 0.6176, 0.0484], ["Si", 0.6251, 0.3759, 0.0409], ["Si", 0.8788, 0.1275, 0.0418], ["Si", 0.6343, 0.8781, 0.0489], ["Si", 0.8765, 0.625, 0.0444], ["Si", 0.0193, 0.2369, 0.9946], ["Si", 0.2301, 0.0305, 0.9919], ["Si", 0.9779, 0.7724, 0.9996], ["Si", 0.2767, 0.4879, 0.9982], ["Si", 0.481, 0.266, 0.9954], ["Si", 0.7715, 0.9775, 0.9993], ["Si", 0.5311, 0.7283, 0.0092], ["Si", 0.7342, 0.5237, 0.9966], ["Hf", 0.337, 0.4194, 0.5431], ["O", 0.2092, 0.5167, 0.7605], ["O", 0.1816, 0.0205, 0.8373], ["O", 0.3687, 0.8244, 0.6054], ["Hf", 0.974, 0.1772, 0.5203], ["O", 0.023, 0.7524, 0.8585], ["O", 0.9573, 0.4973, 0.6073], ["O", 0.4915, 0.548, 0.9195], ["O", 0.9535, 0.7617, 0.774], ["O", 0.874, 0.2615, 0.8512], ["O", 0.4199, 0.1293, 0.8705], ["Hf", 0.208, 0.8351, 0.5651], ["N", 0.7887, 0.4984, 0.8467], ["N", 0.0777, 0.038, 0.757], ["Hf", 0.4298, 0.7182, 0.9088], ["O", 0.188, 0.7863, 0.7783], ["Hf", 0.6234, 0.6855, 0.707], ["O", 0.109, 0.1963, 0.4774], ["Hf", 0.3382, 0.6556, 0.6409], ["O", 0.945, 0.509, 0.5034], ["O", 0.2634, 0.785, 0.5061], ["O", 0.6575, 0.3482, 0.796], ["O", 0.9816, 0.5283, 0.7904], ["Hf", 0.1345, 0.6512, 0.9058], ["O", 0.5297, 0.0128, 0.6812], ["Hf", 0.8527, 0.3716, 0.7959], ["N", 0.5219, 0.0492, 0.5829], ["O", 0.0252, 0.7983, 0.6898], ["O", 0.233, 0.3, 0.8367], ["O", 0.3716, 0.369, 0.9763], ["Hf", 0.9263, 0.1167, 0.6296], ["O", 0.0355, 0.2124, 0.5827], ["Hf", 0.082, 0.6596, 0.736], ["O", 0.1882, 0.6728, 0.5997], ["O", 0.5287, 0.7798, 0.7538], ["Hf", 0.5034, 0.3973, 0.6279], ["O", 0.4224, 0.0127, 0.4965], ["O", 0.2308, 0.0166, 0.5689], ["O", 0.4413, 0.2851, 0.6767], ["Hf", 0.124, 0.9542, 0.7005], ["O", 0.7046, 0.862, 0.698], ["O", 0.5148, 0.7313, 0.6571], ["O", 0.7335, 0.1375, 0.6453], ["Hf", 0.7832, 0.0914, 0.8251], ["O", 0.4006, 0.8996, 0.8118], ["O", 0.0943, 0.0997, 0.6654], ["Hf", 0.1452, 0.4531, 0.8205], ["O", 0.0284, 0.4988, 0.8785], ["O", 0.784, 0.4745, 0.9484], ["O", 0.1223, 0.1326, 0.9824], ["Hf", 0.3197, 0.9733, 0.878], ["O", 0.4372, 0.362, 0.7618], ["Hf", 0.3518, 0.8254, 0.753], ["O", 0.4574, 0.7876, 0.9678], ["O", 0.5281, 0.2105, 0.9485], ["Hf", 0.0537, 0.8953, 0.8111], ["O", 0.4133, 0.5291, 0.5944], ["Hf", 0.4975, 0.2491, 0.8203], ["Hf", 0.8848, 0.3949, 0.9016], ["Hf", 0.4138, 0.1357, 0.7153], ["O", 0.2364, 0.2342, 0.7262], ["O", 0.4472, 0.4995, 0.4984], ["O", 0.3083, 0.9687, 0.7132], ["O", 0.6228, 0.332, 0.5837], ["Hf", 0.092, 0.3669, 0.6185], ["O", 0.6603, 0.438, 0.6655], ["Hf", 0.8549, 0.8311, 0.6608], ["O", 0.441, 0.5215, 0.6862], ["O", 0.589, 0.1879, 0.735], ["O", 0.513, 0.686, 0.8478], ["O", 0.8746, 0.8745, 0.9843], ["Hf", 0.889, 0.6584, 0.8271], ["O", 0.0061, 0.5411, 0.6968], ["Hf", 0.7045, 0.0483, 0.7157], ["O", 0.6134, 0.554, 0.7565], ["Hf", 0.5444, 0.9028, 0.6258], ["O", 0.8863, 0.0199, 0.6926], ["O", 0.2246, 0.4385, 0.6558], ["O", 0.2636, 0.7858, 0.8913], ["O", 0.6924, 0.9614, 0.8626], ["O", 0.0312, 0.7099, 0.9545], ["O", 0.2609, 0.543, 0.8604], ["Hf", 0.8778, 0.894, 0.5504], ["O", 0.8018, 0.405, 0.7318], ["Hf", 0.6037, 0.3798, 0.7288], ["O", 0.6181, 0.134, 0.4715], ["O", 0.7908, 0.6555, 0.6735], ["Hf", 0.5845, 0.0677, 0.9073], ["N", 0.9508, 0.292, 0.6646], ["O", 0.4798, 0.4081, 0.8512], ["O", 0.8319, 0.0892, 0.5661], ["Hf", 0.859, 0.4663, 0.6712], ["O", 0.7032, 0.0256, 0.9549], ["N", 0.8233, 0.8414, 0.4832], ["Hf", 0.0405, 0.5794, 0.5551], ["O", 0.7205, 0.7189, 0.8144], ["O", 0.6753, 0.9881, 0.7792], ["Hf", 0.5862, 0.8528, 0.8227], ["Hf", 0.614, 0.5388, 0.8251], ["O", 0.6424, 0.1848, 0.8583], ["O", 0.1218, 0.6252, 0.4722], ["Hf", 0.3645, 0.4365, 0.9068], ["Hf", 0.3697, 0.1129, 0.5493], ["O", 0.9253, 0.9939, 0.8367], ["O", 0.2817, 0.0014, 0.9421], ["N", 0.1597, 0.4396, 0.5574], ["N", 0.9882, 0.9962, 0.5097], ["O", 0.6335, 0.6469, 0.4707], ["O", 0.3256, 0.2631, 0.5009], ["O", 0.2603, 0.7122, 0.7007], ["O", 0.8318, 0.1725, 0.7609], ["O", 0.017, 0.7691, 0.5528], ["O", 0.3813, 0.2828, 0.585], ["O", 0.8179, 0.255, 0.4971], ["Hf", 0.3053, 0.4135, 0.7156], ["Hf", 0.6672, 0.1607, 0.5846], ["O", 0.6367, 0.6363, 0.9881], ["O", 0.4921, 0.8984, 0.8912], ["O", 0.3822, 0.1321, 0.7825], ["O", 0.0435, 0.2968, 0.7789], ["N", 0.2484, 0.5507, 0.9469], ["Hf", 0.9904, 0.1918, 0.7246], ["Hf", 0.1999, 0.1639, 0.7927], ["O", 0.7259, 0.8594, 0.6048], ["O", 0.9698, 0.2937, 0.9475], ["O", 0.9575, 0.9306, 0.6144]]}, "structure_after_r2scan": {"lattice_angstrom": [[10.88, 0.0, 0.0], [0.0, 10.88, 0.0], [0.0, 0.0, 29.948]], "sites_fractional": [["Si", 0.9528, 0.9396, 0.4557], ["Si", 0.246, 0.2469, 0.4573], ["Si", 0.0161, 0.5286, 0.4553], ["Si", 0.2317, 0.7278, 0.4541], ["Si", 0.5066, 0.0334, 0.4557], ["Si", 0.7293, 0.2218, 0.4567], ["Si", 0.5323, 0.5456, 0.4571], ["Si", 0.7405, 0.7463, 0.4485], ["Si", 0.1314, 0.3848, 0.4123], ["Si", 0.3691, 0.1302, 0.4077], ["Si", 0.1169, 0.8669, 0.4102], ["Si", 0.3821, 0.632, 0.4092], ["Si", 0.6267, 0.3801, 0.4151], ["Si", 0.8714, 0.1135, 0.4116], ["Si", 0.6147, 0.8833, 0.4105], ["Si", 0.874, 0.6241, 0.4067], ["Si", 0.0027, 0.2494, 0.367], ["Si", 0.2455, 0.997, 0.3645], ["Si", 0.9991, 0.7472, 0.3616], ["Si", 0.2542, 0.5039, 0.3639], ["Si", 0.5008, 0.2564, 0.3649], ["Si", 0.7461, 0.9982, 0.3633], ["Si", 0.4996, 0.7562, 0.3627], ["Si", 0.7493, 0.4948, 0.3639], ["Si", 0.125, 0.125, 0.3179], ["Si", 0.375, 0.375, 0.3179], ["Si", 0.125, 0.625, 0.3179], ["Si", 0.375, 0.875, 0.3179], ["Si", 0.625, 0.125, 0.3179], ["Si", 0.875, 0.375, 0.3179], ["Si", 0.625, 0.625, 0.3179], ["Si", 0.875, 0.875, 0.3179], ["Si", 0.0, 0.0, 0.2725], ["Si", 0.25, 0.25, 0.2725], ["Si", 0.0, 0.5, 0.2725], ["Si", 0.25, 0.75, 0.2725], ["Si", 0.5, 0.0, 0.2725], ["Si", 0.75, 0.25, 0.2725], ["Si", 0.5, 0.5, 0.2725], ["Si", 0.75, 0.75, 0.2725], ["Si", 0.125, 0.375, 0.227], ["Si", 0.375, 0.125, 0.227], ["Si", 0.125, 0.875, 0.227], ["Si", 0.375, 0.625, 0.227], ["Si", 0.625, 0.375, 0.227], ["Si", 0.875, 0.125, 0.227], ["Si", 0.625, 0.875, 0.227], ["Si", 0.875, 0.625, 0.227], ["Si", 0.0, 0.25, 0.1816], ["Si", 0.25, 0.0, 0.1816], ["Si", 0.0, 0.75, 0.1816], ["Si", 0.25, 0.5, 0.1816], ["Si", 0.5, 0.25, 0.1816], ["Si", 0.75, 0.0, 0.1816], ["Si", 0.5, 0.75, 0.1816], ["Si", 0.75, 0.5, 0.1816], ["Si", 0.125, 0.125, 0.1362], ["Si", 0.375, 0.375, 0.1362], ["Si", 0.125, 0.625, 0.1362], ["Si", 0.375, 0.875, 0.1362], ["Si", 0.625, 0.125, 0.1362], ["Si", 0.875, 0.375, 0.1362], ["Si", 0.625, 0.625, 0.1362], ["Si", 0.875, 0.875, 0.1362], ["Si", 0.0039, 0.9984, 0.0895], ["Si", 0.251, 0.2504, 0.0887], ["Si", 0.0026, 0.4991, 0.0897], ["Si", 0.2494, 0.751, 0.0894], ["Si", 0.4995, 0.0008, 0.0904], ["Si", 0.7515, 0.2479, 0.0885], ["Si", 0.5073, 0.4901, 0.0923], ["Si", 0.7547, 0.7457, 0.0928], ["Si", 0.1265, 0.3789, 0.0417], ["Si", 0.3753, 0.1206, 0.0419], ["Si", 0.1281, 0.8769, 0.0402], ["Si", 0.3834, 0.6183, 0.0509], ["Si", 0.6274, 0.3714, 0.0409], ["Si", 0.8794, 0.1236, 0.0433], ["Si", 0.6336, 0.8758, 0.05], ["Si", 0.8768, 0.6238, 0.0451], ["Si", 0.0208, 0.2308, 0.9972], ["Si", 0.2312, 0.0251, 0.9929], ["Si", 0.9733, 0.772, 0.9998], ["Si", 0.2788, 0.491, 0.001], ["Si", 0.4792, 0.2636, 0.9965], ["Si", 0.7684, 0.9767, 0.0014], ["Si", 0.5328, 0.724, 0.0111], ["Si", 0.7363, 0.5205, 0.9982], ["Hf", 0.356, 0.4107, 0.5451], ["O", 0.2121, 0.5023, 0.7618], ["O", 0.1791, 0.0033, 0.8356], ["O", 0.3869, 0.8004, 0.6013], ["Hf", 0.9752, 0.1661, 0.517], ["O", 0.0296, 0.7281, 0.858], ["O", 0.9775, 0.4756, 0.6096], ["O", 0.5032, 0.5276, 0.9248], ["O", 0.9548, 0.7355, 0.7751], ["O", 0.8783, 0.2401, 0.8534], ["O", 0.419, 0.1096, 0.8702], ["Hf", 0.2285, 0.8175, 0.5623], ["N", 0.7903, 0.4754, 0.8484], ["N", 0.0729, 0.0116, 0.7539], ["Hf", 0.4211, 0.6924, 0.9133], ["O", 0.192, 0.7679, 0.7787], ["Hf", 0.6207, 0.6667, 0.7091], ["O", 0.1173, 0.2015, 0.4798], ["Hf", 0.3462, 0.643, 0.6431], ["O", 0.9602, 0.5004, 0.5051], ["O", 0.2821, 0.7771, 0.5024], ["O", 0.6635, 0.3314, 0.7976], ["O", 0.9826, 0.498, 0.7943], ["Hf", 0.1334, 0.636, 0.9085], ["O", 0.5457, 0.0065, 0.6843], ["Hf", 0.857, 0.3433, 0.7972], ["N", 0.5309, 0.0566, 0.5836], ["O", 0.0145, 0.7877, 0.6918], ["O", 0.2261, 0.2803, 0.8338], ["O", 0.3677, 0.368, 0.9841], ["Hf", 0.9205, 0.1058, 0.6231], ["O", 0.0394, 0.199, 0.5783], ["Hf", 0.0821, 0.6441, 0.7352], ["O", 0.1988, 0.6639, 0.6011], ["O", 0.5286, 0.7419, 0.7624], ["Hf", 0.5148, 0.3761, 0.6284], ["O", 0.4221, 0.0076, 0.4992], ["O", 0.2441, 0.9965, 0.5746], ["O", 0.4602, 0.2763, 0.6821], ["Hf", 0.135, 0.9268, 0.699], ["O", 0.7187, 0.8342, 0.7122], ["O", 0.4943, 0.7473, 0.6708], ["O", 0.7555, 0.1913, 0.6212], ["Hf", 0.787, 0.0661, 0.8329], ["O", 0.3996, 0.881, 0.813], ["O", 0.0799, 0.0642, 0.665], ["Hf", 0.153, 0.4402, 0.8237], ["O", 0.03, 0.4818, 0.8826], ["O", 0.789, 0.4712, 0.9503], ["O", 0.127, 0.1309, 0.9837], ["Hf", 0.3149, 0.9544, 0.8783], ["O", 0.4466, 0.3558, 0.7651], ["Hf", 0.3587, 0.8043, 0.7542], ["O", 0.4565, 0.7767, 0.969], ["O", 0.5047, 0.2289, 0.9437], ["Hf", 0.0547, 0.8757, 0.8099], ["O", 0.427, 0.5156, 0.5995], ["Hf", 0.5019, 0.2306, 0.8204], ["Hf", 0.883, 0.3816, 0.9036], ["Hf", 0.4169, 0.122, 0.7181], ["O", 0.2485, 0.2223, 0.7248], ["O", 0.4521, 0.505, 0.5], ["O", 0.319, 0.9537, 0.715], ["O", 0.585, 0.3254, 0.5705], ["Hf", 0.1216, 0.3439, 0.617], ["O", 0.6689, 0.4138, 0.6647], ["Hf", 0.8404, 0.8122, 0.662], ["O", 0.4542, 0.5178, 0.6908], ["O", 0.5861, 0.1664, 0.745], ["O", 0.5118, 0.6611, 0.8534], ["O", 0.8697, 0.8743, 0.9832], ["Hf", 0.8927, 0.635, 0.829], ["O", 0.9892, 0.5259, 0.7021], ["Hf", 0.6988, 0.0195, 0.7282], ["O", 0.6427, 0.5305, 0.7563], ["Hf", 0.5357, 0.9037, 0.6259], ["O", 0.8485, 0.0346, 0.687], ["O", 0.2329, 0.4397, 0.6593], ["O", 0.2593, 0.7704, 0.893], ["O", 0.6894, 0.9436, 0.8721], ["O", 0.0306, 0.7031, 0.956], ["O", 0.2676, 0.5208, 0.8643], ["Hf", 0.9063, 0.8845, 0.5441], ["O", 0.8136, 0.3445, 0.7284], ["Hf", 0.6132, 0.3575, 0.7296], ["O", 0.618, 0.1282, 0.4768], ["O", 0.78, 0.6375, 0.6695], ["Hf", 0.5739, 0.0564, 0.9093], ["N", 0.9784, 0.2753, 0.6625], ["O", 0.4857, 0.3868, 0.8543], ["O", 0.8398, 0.0627, 0.5578], ["Hf", 0.868, 0.4335, 0.6689], ["O", 0.6861, 0.0361, 0.9615], ["N", 0.8384, 0.8387, 0.4801], ["Hf", 0.053, 0.5669, 0.5584], ["O", 0.7219, 0.6984, 0.822], ["O", 0.6686, 0.9609, 0.7898], ["Hf", 0.5818, 0.8287, 0.8306], ["Hf", 0.6188, 0.5198, 0.8261], ["O", 0.6427, 0.1681, 0.8616], ["O", 0.1299, 0.6232, 0.47], ["Hf", 0.3839, 0.4109, 0.9125], ["Hf", 0.3706, 0.1067, 0.5529], ["O", 0.926, 0.9612, 0.8411], ["O", 0.2819, 0.9929, 0.9429], ["N", 0.1791, 0.4367, 0.5577], ["N", 0.0164, 0.9864, 0.5062], ["O", 0.642, 0.6457, 0.4718], ["O", 0.3376, 0.2583, 0.503], ["O", 0.2487, 0.7074, 0.6994], ["O", 0.8263, 0.1319, 0.7682], ["O", 0.0416, 0.7582, 0.5509], ["O", 0.3494, 0.2703, 0.5931], ["O", 0.8007, 0.248, 0.5049], ["Hf", 0.3151, 0.4032, 0.7184], ["Hf", 0.6752, 0.1666, 0.5641], ["O", 0.64, 0.6344, 0.9901], ["O", 0.4841, 0.8795, 0.893], ["O", 0.3786, 0.1189, 0.7838], ["O", 0.0367, 0.263, 0.7751], ["N", 0.2649, 0.5494, 0.948], ["Hf", 0.9731, 0.1626, 0.7212], ["Hf", 0.1918, 0.1463, 0.7897], ["O", 0.701, 0.8452, 0.616], ["O", 0.9649, 0.2807, 0.9502], ["O", 0.9358, 0.9118, 0.6137]]}, "definitions": "The barrier for holes is the channel's valence edge less the insulator's, and that for electrons is the insulator's conduction edge less the channel's. By our own rule, the glass's valence edge passes over one filled level for every 20 anions, which in oxides usually puts it 0.2 to 0.7 eV under the highest, and with nitrogen can put it further. Its conduction edge passes over up to as many empty levels that are spread over fewer than ten atoms.", "run_times": ["r²SCAN and HSE06 on the channel's crystal in our DFT code (8 atoms): 26 s on 16 vCPUs (Intel Xeon).", "melt, quench and vibrations of the glass with PET-MAD, 6 runs (99 atoms): 1,754 to 2,446 s each on 4 vCPUs (AMD EPYC).", "r²SCAN relaxation of the glass in our DFT code, 6 runs (99 atoms): 129 to 827 s each on 16 vCPUs (AMD EPYC, Intel Xeon).", "levels of the glass in our DFT code, once with HSE06 and twice with dielectric-dependent PBE0, 6 runs (99 atoms): 423 to 873 s each on 16 vCPUs (AMD EPYC, Intel Xeon).", "melt and quench of the insulator on the channel with PET-MAD, 10 runs (214 atoms): 579 to 1,509 s each on 16 vCPUs (AMD EPYC, Intel Xeon).", "r²SCAN relaxation of the stack in our DFT code, 10 runs (214 atoms): 140 to 484 s each on 16 vCPUs (AMD EPYC, Intel Xeon)."]}